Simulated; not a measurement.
{"formula": "Ag3TcI2Cl6", "space_group": "C2/m", "property": "relaxed structure and formation energy", "method": {"name": "r²SCAN+rVV10", "program": "dft"}, "notes": ["A learned potential took the relaxation's first steps, and DFT finished it. No distortion of lower symmetry was looked for, except any that an order of spins or orbitals brings, so the crystal may be unstable against one.", "The values with spin–orbit coupling rest on a further run, with no atom moved and the spins started along c. All the others leave it out.", "The hull is built from a list of measured and predicted phases of these elements, in the same method. Most of those were relaxed by a learned potential and then loosely by DFT, which in a few left the potential's cell as it was.", "In our tests the cohesive energies of 22 transition metals missed by 0.4 eV per atom on average, and a compound carries its elements' errors in proportion.", "The density takes Tc's mass number as 98.", "The states at the Fermi level are averaged over about 0.1 eV.", "A label such as Ag1 counts that element's sites, in the structure's order.", "The formation energy is relative to fcc Ag, hcp Tc, solid I₂ and Cl₂ molecules.", "Our list of phases has no other structure of this formula, so none was compared.", "Technetium has no stable isotope, so this crystal is radioactive.", "Without a U, r²SCAN+rVV10 can turn an insulating oxide or halide with moments into a metal.", "r²SCAN+rVV10 can give a metal moments that are too large, or that the real one lacks, and can choose the wrong order."], "caution": "Some of these results are doubtful; see the notes after them.", "structure": {"cell": {"a": 14.141, "b": 7.359, "c": 5.866, "beta": 90.99}, "sites": [["Ag", "2a", 0, 0, 0], ["Ag", "4f", 0.25, 0.25, 0.5], ["Tc", "2d", 0, 0.5, 0.5], ["I", "4i", 0.1852, 0, 0.1849], ["Cl", "4i", 0.3691, 0, 0.7391], ["Cl", "8j", 0.0743, 0.2713, 0.7216]], "relaxed_in": "r²SCAN+rVV10", "before_relaxation": {"source": "a calculated one from the Alexandria database", "space_group": "C2/m", "cell": {"a": 14.371, "b": 7.686, "c": 6.053, "beta": 94.16}, "sites": [["Ag", "2a", 0, 0, 0], ["Ag", "4f", 0.25, 0.25, 0.5], ["Tc", "2d", 0, 0.5, 0.5], ["I", "4i", 0.1823, 0, 0.1994], ["Cl", "4i", 0.3713, 0, 0.7196], ["Cl", "8j", 0.0746, 0.2807, 0.7225]]}}, "values": {"formation_energy_eV_per_atom": -0.7, "energy_above_hull_meV_per_atom": 24, "cohesive_energy_eV_per_atom": 2.94, "band_gap_eV": 0.0, "states_at_fermi_level_per_eV_per_atom": 0.36, "unenhanced_sommerfeld_coefficient_mJ_per_K2_per_mol_of_atoms": 0.85, "density_g_per_cm3": 4.83, "volume_Å3_per_atom": 25.43, "magnetic_order": "ferromagnetic", "kind_of_order_is_decided_in_this_method": false, "net_moment_μB_per_formula_unit": 2.01, "formation_energy_with_spin_orbit_eV_per_atom": -0.697, "band_gap_with_spin_orbit_eV": 0.0, "states_at_fermi_level_with_spin_orbit_per_eV_per_atom": 0.38, "dimensions_of_bonding": 3, "is_polar": false, "nearest_neighbours_Å": {"Tc–Cl": 2.34, "Ag–I": 2.75, "Ag–Cl": 2.8}, "neighbours": {"Ag1": "4 Cl at 2.80 Å and 2 I at 2.82 Å [AgCl₄I₂ octahedron, angles 82 to 98°]", "Ag2": "2 I at 2.75 Å and 4 Cl (2 at 2.83 and 2 at 2.85 Å) [AgI₂Cl₄ octahedron, uneven bonds, angles 71 to 109°]", "Tc": "6 Cl (2 at 2.34 and 4 at 2.36 Å) [TcCl₆ octahedron]", "I": "3 Ag (2 at 2.75 and 1 at 2.82 Å)", "Cl1": "1 Tc at 2.34 Å and 2 Ag at 2.85 Å", "Cl2": "1 Tc at 2.36 Å and 2 Ag at 2.80 and 2.83 Å"}, "shortest_distances_of_other_pairs_Å": {"Ag–Ag": 3.68, "Ag–Tc": 3.99}, "lowest_mixture_of_other_formulas": [{"formula": "Ag2TcCl6", "space_group": "R-3", "share_of_atoms": 0.75, "formation_energy_eV_per_atom": -0.906, "structure_is_by_analogy": true}, {"formula": "AgI", "space_group": "P6_3mc", "share_of_atoms": 0.167, "formation_energy_eV_per_atom": -0.269, "structure_is_from": "the Materials Project"}, {"formula": "I2", "share_of_atoms": 0.083}], "energy_above_that_mixture_meV_per_atom": 24}, "notes_on_the_results": {"notes": ["Through its 2 I and 4 Cl, Ag1 shares corners with 8 Ag (Ag–I/Cl–Ag 124 to 125°) and 4 Tc. Through its 2 I and 4 Cl, Ag2 shares edges with 2 Ag and 2 Tc, and corners with 4 Ag (Ag–I/Cl–Ag 124 to 125°). Through its 6 Cl, Tc shares edges with 4 Ag, and corners with 4 Ag.", "The magnetic order is undecided, since the lowest states are too close to rank with confidence.", "Its Fermi level lies about 0.5 eV below a gap of about 0.4 eV, with 1 hole between them for every 12 atoms."], "on_the_method": {"known_error": "On compounds with a large volume per atom in our tests, it missed measured formation enthalpies by 0.06 eV per atom and volumes by 1.7% on average. Its competing phases and elements may have used any of our builds. Put on one zero, their energies agreed within 0.13 meV per atom in nine of ten, but about one magnetic run in fifty ended in another state."}}, "run_times": {"relaxation_and_ground_state": ["The learned potential PET-MAD, first guess at the structure, which DFT may not use (12 atoms): 13 s on 4 vCPUs (AMD EPYC).", "r²SCAN+rVV10 single point, 2 runs (12 atoms): 11 s (30 k-points, spin-polarised) and 18 s (72 k-points, light settings) on 4 vCPUs.", "r²SCAN+rVV10 single point, 22 runs (spin-polarised): from 5 s (12 atoms, 72 k-points, light settings) to 10 min (48 atoms, 120 k-points) on 16 vCPUs, summing to 20 min.", "r²SCAN+rVV10 relaxation (12 atoms, 120 k-points, spin-polarised, 7 steps): 35 s on 16 vCPUs (Intel Xeon).", "r²SCAN+rVV10 single point with band energies, 3 runs (12 atoms, 480 k-points, spin-polarised): from 33 s (bands at 229 k-points) to 64 s (bands at 15 k-points) on 16 vCPUs, summing to 2.5 min.", "r²SCAN+rVV10 single point with density of states (12 atoms, 64 k-points, 512-point k-mesh for the density of states, spin-polarised): 27 s on 16 vCPUs (Intel Xeon).", "r²SCAN+rVV10+SOC single point with density of states (12 atoms, 64 k-points, 512-point k-mesh for the density of states): 4.2 min on 16 vCPUs (Intel Xeon).", "Together these used 7.3 vCPU-hours."]}}